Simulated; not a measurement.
{"formula": "CaScNi2P2", "space_group": "P-3m1", "property": "Bader charges", "method": {"name": "r²SCAN, with Bader's analysis of the density", "program": "our DFT code", "known_error": "In our tests on over 100 crystals, our DFT code's and VASP's mean charges of an element differed by 0.01 e in the median, and by about 0.3 e at most, in perchlorates, where our DFT code's match a calculation with all the electrons."}, "notes": ["A Bader charge is not an oxidation state: in a salt it's usually smaller, and in an alloy it also counts how the atoms share the space.", "Our own script averages the atoms' charges, and gives any maximum of the density on a bond between two like atoms of a non-metal or metalloid to those atoms.", "Electrons between the atoms, as in an electride, count as an atom's unless the density has a maximum there."], "values": {"mean_charges_e": {"Ca": 1.41, "Sc": 1.68, "Ni": -0.37, "P": -1.18}, "mean_basin_volumes_Å3": {"Ca": 13.1, "Sc": 10.5, "Ni": 15.2, "P": 21.5}}, "structure": {"cell": {"a": 3.804, "c": 7.745}, "sites": [["Ca", "1a", 0, 0, 0], ["Sc", "1b", 0, 0, 0.5], ["Ni", "2d", "1/3", "2/3", 0.2747], ["P", "2d", "1/3", "2/3", 0.7311]], "relaxed_in": "r²SCAN", "starting_structure": "a calculated one from the Alexandria database"}, "ground_state": {"method": "r²SCAN", "program": "our DFT code", "energy_above_hull_meV_per_atom": 7, "magnetic_order": "none"}, "run_times": {"this_property": ["Our DFT code, r²SCAN single point with Bader charges (6 atoms, 1,125 k-points): 19 s on 4 vCPUs (AMD EPYC)."]}}